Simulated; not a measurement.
{"formula": "Cs2H2As2O7", "space_group": "C2/c", "property": "relaxed structure and formation energy", "method": {"name": "r²SCAN", "program": "dft", "known_error": "On oxides and halides in our tests, it missed measured formation enthalpies by 0.07 eV per atom and volumes by 1% on average. Its competing phases and elements may have used any of our builds. Put on one zero, their energies agreed within 0.13 meV per atom in nine of ten, but about one magnetic run in fifty ended in another state."}, "notes": ["A learned potential took the relaxation's first steps, and DFT finished it. No distortion of lower symmetry was looked for, except any that an order of spins or orbitals brings, so the crystal may be unstable against one.", "The hull is built from a list of measured and predicted phases of these elements, in the same method. Most of those were relaxed by a learned potential and then loosely by DFT, which in a few left the potential's cell as it was.", "A label such as O1 counts that element's sites, in the structure's order.", "The formation energy is relative to bcc Cs, H₂ molecules, black As (not its usual form) and O₂ molecules.", "Our list of phases has no other structure of this formula, so none was compared.", "The gap in r²SCAN is typically 20 to 30% too narrow, by our tests."], "values": {"formation_energy_eV_per_atom": -1.551, "energy_above_hull_meV_per_atom": 0, "cohesive_energy_eV_per_atom": 3.99, "band_gap_eV": 4.61, "gap_is_direct": true, "least_direct_gap_eV": 4.61, "density_g_per_cm3": 3.93, "volume_Å3_per_atom": 17.22, "magnetic_order": "none", "dimensions_of_bonding": 3, "is_polar": false, "nearest_neighbours_Å": {"H–O": 1.02, "As–O": 1.64, "Cs–O": 3.06}, "neighbours": {"Cs": "9 O at 3.06 to 3.65 Å [1 more O at 3.96 Å]", "H": "1 O at 1.02 Å, facing 1 O at 1.54 Å (O–H···O 173°)", "As": "4 O at 1.64 to 1.78 Å [AsO₄ tetrahedron, angles 99 to 119°]", "O1": "2 As at 1.78 Å (124° apart) and 2 Cs at 3.24 Å", "O2": "1 H at 1.54 Å (bonded to another atom), 1 As at 1.66 Å and 2 Cs at 3.06 and 3.24 Å", "O3": "1 H at 1.02 Å, 1 As at 1.73 Å and 2 Cs at 3.14 and 3.65 Å", "O4": "1 As at 1.64 Å and 4 Cs at 3.12 to 3.46 Å"}, "shortest_distances_of_other_pairs_Å": {"Cs–As": 3.94}, "lowest_mixture_of_other_formulas": [{"formula": "CsH2AsO4", "space_group": "Fdd2", "share_of_atoms": 0.615, "formation_energy_eV_per_atom": -1.471, "structure_is_from": "the Materials Project"}, {"formula": "CsAsO3", "space_group": "P2_1/c", "share_of_atoms": 0.385, "formation_energy_eV_per_atom": -1.674, "structure_is_by_analogy": true}], "energy_above_that_mixture_meV_per_atom": -2}, "structure": {"cell": {"a": 8.193, "b": 9.238, "c": 11.835, "beta": 90.73}, "sites": [["Cs", "8f", 0.007, 0.2287, 0.021], ["H", "8f", 0.1775, 0.1991, 0.7365], ["As", "8f", 0.1907, 0.4875, 0.7364], ["O", "4e", 0, 0.4215, 0.25], ["O", "8f", 0.1858, 0.3357, 0.811], ["O", "8f", 0.1862, 0.107, 0.6893], ["O", "8f", 0.232, 0.4804, 0.6009]], "relaxed_in": "r²SCAN", "before_relaxation": {"source": "a guess, made by putting other elements into another crystal's structure, and relaxing or resizing it with learned potentials", "space_group": "C2/c", "cell": {"a": 8.295, "b": 9.316, "c": 11.87, "beta": 90.71}, "sites": [["Cs", "8f", 0.0056, 0.2317, 0.0208], ["H", "8f", 0.1856, 0.1992, 0.7363], ["As", "8f", 0.1917, 0.4859, 0.738], ["O", "4e", 0, 0.4291, 0.25], ["O", "8f", 0.1931, 0.3353, 0.8126], ["O", "8f", 0.1942, 0.11, 0.6872], ["O", "8f", 0.2355, 0.4808, 0.6033]]}}, "notes_on_the_results": {"notes": ["Through its 4 O, As shares a corner with 1 As (As–O–As 124°). That count leaves out Cs.", "The relaxed crystal is itself among the listed phases, one built by analogy with a form of Cs₂H₂P₂O₇.", "No moments survive from a start with parallel spins.", "The band gap is direct, at Γ."]}, "run_times": {"relaxation_and_ground_state": ["The learned potential PET-MAD, first guess at the structure, which DFT may not use (26 atoms): 20 s on 4 vCPUs (AMD EPYC).", "r²SCAN single point, 2 runs (26 atoms): 12 s (96 k-points) and 14 s (24 k-points, spin-polarised) on 16 vCPUs (Intel Xeon).", "r²SCAN relaxation (26 atoms, 24 k-points, 6 steps): 16 s on 16 vCPUs (Intel Xeon).", "r²SCAN single point with band energies (26 atoms, 24 k-points, bands at 51 k-points): 16 s on 16 vCPUs (Intel Xeon).", "r²SCAN single point with band energies (26 atoms, 24 k-points, bands at 5 k-points): 20 s on 4 vCPUs (Intel Xeon).", "Together these used 18 vCPU-minutes."]}}